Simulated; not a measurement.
{"formula": "Al8O5(BO4)(BO3)3", "space_group": "C2/m", "property": "Bader charges", "method": {"name": "r²SCAN, with Bader's analysis of the density", "program": "our DFT code", "known_error": "In our tests on over 100 crystals, our DFT code's and VASP's mean charges of an element differed by 0.01 e in the median, and by about 0.3 e at most, in perchlorates, where our DFT code's match a calculation with all the electrons."}, "notes": ["A Bader charge is not an oxidation state: in a salt it's usually smaller, and in an alloy it also counts how the atoms share the space.", "Our own script averages the atoms' charges, and gives any maximum of the density on a bond between two like atoms of a non-metal or metalloid to those atoms.", "The remaining notes are on the crystal's structure and ground state.", "The gap in r²SCAN is typically 20 to 30% too narrow, by our tests."], "structure": {"cell": {"a": 14.753, "b": 5.536, "c": 15.057, "beta": 91.1}, "sites": [["Al", "4e", 0.25, 0.25, 0], ["Al", "4f", 0.25, 0.25, 0.5], ["Al", "4i", 0.0694, 0, 0.0687], ["Al", "4i", 0.1704, 0, 0.3442], ["Al", "4i", 0.3062, 0, 0.1583], ["Al", "4i", 0.362, 0, 0.3371], ["Al", "8j", 0.0014, 0.2439, 0.7554], ["B", "4i", 0.1115, 0, 0.6127], ["B", "4i", 0.1234, 0, 0.8827], ["B", "4i", 0.3726, 0, 0.6304], ["B", "4i", 0.3986, 0, 0.8963], ["O", "4i", 0.0565, 0, 0.9512], ["O", "4i", 0.0703, 0, 0.2835], ["O", "4i", 0.0734, 0, 0.7992], ["O", "4i", 0.1798, 0, 0.5516], ["O", "4i", 0.1962, 0, 0.0622], ["O", "4i", 0.2591, 0, 0.2674], ["O", "4i", 0.2902, 0, 0.4329], ["O", "4i", 0.3328, 0, 0.9584], ["O", "4i", 0.4193, 0, 0.2239], ["O", "4i", 0.4334, 0, 0.6994], ["O", "8j", 0.0656, 0.2843, 0.1355], ["O", "8j", 0.0789, 0.2174, 0.6435], ["O", "8j", 0.1604, 0.286, 0.4045], ["O", "8j", 0.1813, 0.2162, 0.8937]], "relaxed_in": "r²SCAN", "starting_structure": "a calculated one from the Open Quantum Materials Database"}, "values": {"mean_charges_e": {"Al": 2.59, "B": 2.43, "O": -1.69}, "mean_basin_volumes_Å3": {"Al": 3.3, "B": 1.5, "O": 14.7}}, "ground_state": {"method": "r²SCAN", "program": "our DFT code", "energy_above_hull_meV_per_atom": 0, "magnetic_order": "none"}, "notes_on_the_results": {"notes": ["The basins leave out 4% of the cell, where the density is under 0.001 electrons per bohr³."]}, "run_times": {"this_property": ["Our DFT code, r²SCAN single point with Bader charges (60 atoms, 80 k-points): 50 s on 16 vCPUs (AMD EPYC)."]}}